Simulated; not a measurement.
{"material": "amorphous Sn₀.₈Lu₀.₂O₁.₉ on 4H-SiC", "family": "amorphous insulators on GaN and silicon carbide", "design": {"channel": "4H-SiC", "host": "Sn", "guest": "Lu", "share": 0.2, "nitrogen": 0}, "what": "one cell of amorphous Sn₀.₈Lu₀.₂O₁.₉", "formula": "Lu8Sn32O76", "method": "Quenched from the melt with the learned potential PET-MAD, which also gave the vibrations, and relaxed with its cell in r²SCAN (our DFT code). The gap with vibrations is from one snapshot, so its difference from the gap at rest is noisy. A gap is at Γ. It passes over one filled level for every 20 anions, and up to as many empty ones that are spread over fewer than ten atoms. The optical permittivity is from r²SCAN in VASP.", "check_against_measurements": {"summary": "Barriers for holes were compared with 18 photoemission values from three groups, mostly of simple oxides on GaN. A change of insulator within one group's values was 0.63 eV off, against 1.03 eV for predicting no change, but among the metal oxides alone it was hardly better than predicting no change. Barriers for electrons failed the same check (1.6 eV off, no better than no change), and oxynitrides, the interface's own dipole and the other properties are unchecked.", "properties": {"barrier for holes": {"bar": "missed, with an error in a change of 0.63 eV, where 0.5 was allowed and predicting no change gives 1.03", "least_change_taken_as_resolved": "0.65 eV"}}, "failed": {"barrier for electrons": "an error in a change of 1.63 eV, against a bar of 0.50 and 1.60 for predicting no change"}}, "known_limit": "Against 12 measured cases on GaN and SiC, ten of this method's conduction edges were within about 0.8 eV, as often high as low. MgO's was about 3 eV too low, and that of an oxide of Al and Ti 1.5 eV too high. So a change in the barrier for electrons between insulators was no better than predicting none.", "caveats": ["By our own rule, a cell is partly crystallised if its cations' strongest Bragg peak is over half a perfect crystal's. Glassy ones have 0.15 to 0.4 of it, and some lie between.", "The hybrid's gaps of these glasses can miss those of real films by about 2 eV either way. Silica's is 9.9 eV against a measured 8.9 (Afanas'ev and Stesmans, 2000), and MgO's barriers on GaN are 2.3 eV for holes and 0.1 for electrons, against a measured 1.2 and 2.8 (Supardan and colleagues, 2019)."], "quench_ps": 14.4, "partly_crystallised": false, "density_g_cm3": 7.072, "optical_permittivity_zz": 4.077, "gap_ev": {"r2scan": 1.688, "hse06": 2.818, "dielectric_dependent_pbe0": 3.505, "dielectric_dependent_pbe0_with_vibrations": 3.318}, "cations": {"Lu": {"anions_around": 7.0, "median_bond_angstrom": 2.274}, "Sn": {"anions_around": 5.875, "median_bond_angstrom": 2.067}}, "largest_force_left_ev_angstrom": 0.029, "structure_from_learned_potential": {"lattice_angstrom": [[11.423, 0.0, 0.0], [0.0, 11.423, 0.0], [0.0, 0.0, 11.423]], "sites_fractional": [["Lu", 0.884, 0.4787, 0.4372], ["O", 0.4288, 0.7012, 0.2063], ["O", 0.9675, 0.095, 0.7087], ["O", 0.4938, 0.5944, 0.9512], ["O", 0.8522, 0.6487, 0.3864], ["O", 0.2304, 0.4836, 0.5496], ["Sn", 0.9046, 0.4125, 0.8697], ["Lu", 0.2824, 0.2478, 0.1748], ["O", 0.0399, 0.4874, 0.9941], ["Sn", 0.6239, 0.1667, 0.0081], ["O", 0.0634, 0.4809, 0.3523], ["O", 0.0566, 0.8858, 0.2338], ["Sn", 0.5384, 0.449, 0.8753], ["Sn", 0.5588, 0.7103, 0.083], ["O", 0.5846, 0.1206, 0.6653], ["O", 0.2787, 0.39, 0.3057], ["O", 0.5929, 0.2288, 0.381], ["Sn", 0.7569, 0.8644, 0.9302], ["O", 0.9842, 0.5499, 0.7949], ["O", 0.5663, 0.8862, 0.6792], ["Sn", 0.3858, 0.987, 0.0168], ["Lu", 0.9311, 0.7027, 0.6736], ["O", 0.6641, 0.5933, 0.1541], ["O", 0.8988, 0.8496, 0.0519], ["Lu", 0.6622, 0.2948, 0.6611], ["Sn", 0.0301, 0.9388, 0.5713], ["O", 0.1498, 0.0892, 0.1418], ["O", 0.7111, 0.2536, 0.1444], ["O", 0.7773, 0.1579, 0.5729], ["O", 0.7069, 0.0504, 0.2766], ["O", 0.2852, 0.9057, 0.1386], ["O", 0.8728, 0.3048, 0.7346], ["O", 0.3286, 0.2714, 0.5021], ["O", 0.1339, 0.2228, 0.898], ["Sn", 0.5038, 0.8577, 0.5079], ["Sn", 0.2223, 0.527, 0.9648], ["O", 0.0979, 0.3109, 0.1527], ["O", 0.9746, 0.0603, 0.4555], ["O", 0.7602, 0.6754, 0.615], ["Sn", 0.1107, 0.4876, 0.6775], ["Sn", 0.0337, 0.4703, 0.1796], ["O", 0.5096, 0.0414, 0.8962], ["Sn", 0.451, 0.0278, 0.7271], ["O", 0.6375, 0.7465, 0.8862], ["O", 0.0671, 0.8733, 0.7385], ["O", 0.4722, 0.9144, 0.334], ["Sn", 0.1697, 0.3578, 0.4383], ["Lu", 0.0179, 0.7293, 0.3288], ["O", 0.2194, 0.6893, 0.3188], ["O", 0.1908, 0.6621, 0.6777], ["Lu", 0.1398, 0.0633, 0.792], ["Sn", 0.2015, 0.7859, 0.8122], ["Sn", 0.0363, 0.1855, 0.0486], ["Sn", 0.7641, 0.7801, 0.4562], ["O", 0.9962, 0.0454, 0.9425], ["Sn", 0.9415, 0.6586, 0.9906], ["O", 0.9852, 0.5474, 0.5752], ["O", 0.597, 0.7058, 0.4684], ["Sn", 0.6272, 0.5594, 0.5922], ["Sn", 0.3268, 0.6286, 0.5601], ["Sn", 0.8072, 0.9456, 0.1785], ["O", 0.1007, 0.7343, 0.9583], ["Sn", 0.0687, 0.0484, 0.3012], ["O", 0.1689, 0.0479, 0.5989], ["O", 0.3032, 0.6616, 0.8825], ["O", 0.9009, 0.2649, 0.9696], ["O", 0.8559, 0.4128, 0.2297], ["O", 0.7, 0.2158, 0.8557], ["O", 0.3136, 0.1327, 0.7619], ["O", 0.2087, 0.548, 0.1384], ["O", 0.5888, 0.3581, 0.0106], ["O", 0.8671, 0.7403, 0.8566], ["O", 0.3479, 0.7847, 0.4866], ["O", 0.676, 0.8436, 0.0989], ["O", 0.7744, 0.9794, 0.7955], ["O", 0.8523, 0.8581, 0.3218], ["Sn", 0.2851, 0.1015, 0.4689], ["O", 0.156, 0.1929, 0.3669], ["O", 0.8113, 0.509, 0.9813], ["Sn", 0.5366, 0.0786, 0.2971], ["Sn", 0.3446, 0.5535, 0.2601], ["O", 0.0885, 0.3163, 0.5963], ["O", 0.6608, 0.9338, 0.4724], ["O", 0.8516, 0.8852, 0.5918], ["O", 0.4845, 0.4253, 0.2472], ["O", 0.9237, 0.1022, 0.2023], ["O", 0.9186, 0.2902, 0.425], ["O", 0.2275, 0.9425, 0.9158], ["O", 0.6599, 0.4725, 0.7556], ["O", 0.3194, 0.3861, 0.0109], ["O", 0.3589, 0.8552, 0.7506], ["O", 0.0334, 0.7801, 0.5093], ["O", 0.4508, 0.8222, 0.9889], ["O", 0.521, 0.0721, 0.1198], ["Sn", 0.3055, 0.2712, 0.8755], ["Sn", 0.4633, 0.3591, 0.4117], ["O", 0.5252, 0.4076, 0.5683], ["O", 0.4554, 0.3228, 0.798], ["O", 0.7384, 0.4305, 0.5356], ["O", 0.3751, 0.1438, 0.3077], ["Sn", 0.473, 0.7396, 0.8276], ["O", 0.2141, 0.9642, 0.3782], ["Sn", 0.9447, 0.2117, 0.5766], ["Sn", 0.7127, 0.4327, 0.1211], ["Sn", 0.7126, 0.0003, 0.6293], ["Lu", 0.0981, 0.9047, 0.055], ["O", 0.4091, 0.5475, 0.427], ["O", 0.214, 0.4326, 0.8096], ["O", 0.9704, 0.6349, 0.1616], ["O", 0.4146, 0.0134, 0.5491], ["Lu", 0.789, 0.2173, 0.3101], ["O", 0.4709, 0.6326, 0.6768], ["O", 0.3379, 0.1593, 0.0152], ["Sn", 0.8548, 0.1277, 0.8537], ["Sn", 0.3146, 0.8341, 0.2953], ["O", 0.7604, 0.0401, 0.0127]]}, "structure_after_r2scan": {"lattice_angstrom": [[11.775, -0.061, 0.144], [-0.061, 11.193, 0.048], [0.144, 0.048, 11.429]], "sites_fractional": [["Lu", 0.8658, 0.4723, 0.4338], ["O", 0.4343, 0.7045, 0.2058], ["O", 0.9726, 0.0866, 0.7029], ["O", 0.4896, 0.608, 0.9451], ["O", 0.8503, 0.6524, 0.3964], ["O", 0.2195, 0.4919, 0.5332], ["Sn", 0.9345, 0.4078, 0.8875], ["Lu", 0.2876, 0.2468, 0.1884], ["O", 0.061, 0.4864, 0.9945], ["Sn", 0.6265, 0.1622, 0.003], ["O", 0.0428, 0.4812, 0.3518], ["O", 0.0604, 0.8764, 0.24], ["Sn", 0.5127, 0.4464, 0.8896], ["Sn", 0.5576, 0.7154, 0.0735], ["O", 0.5821, 0.1182, 0.6643], ["O", 0.2357, 0.4155, 0.2818], ["O", 0.589, 0.2269, 0.3757], ["Sn", 0.7657, 0.8591, 0.9344], ["O", 0.9916, 0.5504, 0.797], ["O", 0.5613, 0.8814, 0.6831], ["Sn", 0.3813, 0.9947, 0.0143], ["Lu", 0.9193, 0.6964, 0.6756], ["O", 0.6349, 0.5777, 0.1431], ["O", 0.9076, 0.8434, 0.0566], ["Lu", 0.6508, 0.2968, 0.679], ["Sn", 0.0248, 0.9416, 0.5812], ["O", 0.1465, 0.0811, 0.1421], ["O", 0.7167, 0.2438, 0.1319], ["O", 0.778, 0.1624, 0.5993], ["O", 0.7, 0.0458, 0.2703], ["O", 0.2874, 0.9033, 0.1378], ["O", 0.9003, 0.2971, 0.7552], ["O", 0.3199, 0.2779, 0.4863], ["O", 0.1359, 0.2301, 0.898], ["Sn", 0.5058, 0.8579, 0.5065], ["Sn", 0.2268, 0.5424, 0.9421], ["O", 0.1059, 0.31, 0.1475], ["O", 0.9812, 0.0612, 0.4596], ["O", 0.7509, 0.6814, 0.6243], ["Sn", 0.1066, 0.4929, 0.6679], ["Sn", 0.0917, 0.4831, 0.1817], ["O", 0.4999, 0.0559, 0.8915], ["Sn", 0.4446, 0.034, 0.7235], ["O", 0.6379, 0.756, 0.8876], ["O", 0.0672, 0.8739, 0.7444], ["O", 0.4754, 0.9112, 0.3329], ["Sn", 0.1581, 0.36, 0.4316], ["Lu", 0.0166, 0.7211, 0.3418], ["O", 0.225, 0.6816, 0.3175], ["O", 0.1976, 0.6645, 0.671], ["Lu", 0.1382, 0.0666, 0.7906], ["Sn", 0.2058, 0.7937, 0.8013], ["Sn", 0.0413, 0.1818, 0.051], ["Sn", 0.7621, 0.7854, 0.4609], ["O", 0.9992, 0.0453, 0.94], ["Sn", 0.95, 0.6591, 0.9992], ["O", 0.9756, 0.5431, 0.5758], ["O", 0.5997, 0.7056, 0.4705], ["Sn", 0.6245, 0.5608, 0.6045], ["Sn", 0.3321, 0.6229, 0.5581], ["Sn", 0.8096, 0.9444, 0.1794], ["O", 0.1086, 0.7255, 0.9515], ["Sn", 0.0672, 0.043, 0.3036], ["O", 0.1719, 0.042, 0.5978], ["O", 0.3116, 0.6767, 0.8681], ["O", 0.9058, 0.2599, 0.9839], ["O", 0.7885, 0.409, 0.2687], ["O", 0.7089, 0.2113, 0.8549], ["O", 0.3078, 0.1364, 0.7548], ["O", 0.2357, 0.5664, 0.1155], ["O", 0.5872, 0.3523, 0.0101], ["O", 0.8689, 0.7317, 0.8645], ["O", 0.3549, 0.7808, 0.4818], ["O", 0.688, 0.8307, 0.1025], ["O", 0.7793, 0.9778, 0.7987], ["O", 0.8526, 0.8623, 0.3251], ["Sn", 0.283, 0.0975, 0.4676], ["O", 0.1598, 0.1923, 0.3586], ["O", 0.8335, 0.5039, 0.997], ["Sn", 0.5356, 0.0766, 0.2905], ["Sn", 0.3507, 0.5545, 0.2555], ["O", 0.0849, 0.3153, 0.59], ["O", 0.66, 0.9387, 0.4799], ["O", 0.8481, 0.8879, 0.5927], ["O", 0.442, 0.3909, 0.243], ["O", 0.9251, 0.0974, 0.2055], ["O", 0.9104, 0.2835, 0.4263], ["O", 0.2269, 0.947, 0.9156], ["O", 0.6347, 0.478, 0.7677], ["O", 0.3437, 0.4134, 0.9741], ["O", 0.3598, 0.8674, 0.746], ["O", 0.0295, 0.7801, 0.5186], ["O", 0.4555, 0.8344, 0.9839], ["O", 0.5165, 0.0736, 0.115], ["Sn", 0.3047, 0.2736, 0.8683], ["Sn", 0.4668, 0.3545, 0.4162], ["O", 0.526, 0.4061, 0.5677], ["O", 0.4607, 0.3104, 0.796], ["O", 0.7389, 0.4309, 0.5605], ["O", 0.3762, 0.1349, 0.3086], ["Sn", 0.4794, 0.7531, 0.8202], ["O", 0.2154, 0.9604, 0.3758], ["Sn", 0.9402, 0.2138, 0.5803], ["Sn", 0.7107, 0.427, 0.1173], ["Sn", 0.7104, 0.9983, 0.6389], ["Lu", 0.1053, 0.8967, 0.0596], ["O", 0.4115, 0.538, 0.421], ["O", 0.2132, 0.4374, 0.7936], ["O", 0.9909, 0.6283, 0.1665], ["O", 0.4157, 0.0172, 0.5451], ["Lu", 0.7823, 0.2178, 0.3071], ["O", 0.4679, 0.6378, 0.6716], ["O", 0.3307, 0.1713, 0.0186], ["Sn", 0.8622, 0.1289, 0.8549], ["Sn", 0.3177, 0.8331, 0.2958], ["O", 0.7639, 0.033, 0.0134]]}, "run_times": ["r²SCAN and HSE06 on the channel's crystal in our DFT code (8 atoms): 8 s on 16 vCPUs (Intel Xeon).", "melt, quench and vibrations of the glass with PET-MAD, 6 runs (116 atoms): 1,547 to 3,059 s each on 4 vCPUs (AMD EPYC).", "r²SCAN relaxation of the glass in our DFT code, 6 runs (116 atoms): 256 to 1,118 s each on 16 vCPUs (AMD EPYC, Intel Xeon).", "levels of the glass in our DFT code, once with HSE06 and twice with dielectric-dependent PBE0, 6 runs (116 atoms): 497 to 1,240 s each on 16 vCPUs (AMD EPYC, Intel Xeon).", "melt and quench of the insulator on the channel with PET-MAD, 10 runs (267 atoms): 672 to 1,689 s each on 16 vCPUs (AMD EPYC, Intel Xeon).", "r²SCAN relaxation of the stack in our DFT code, 10 runs (363 atoms): 259 to 654 s each on 16 vCPUs (AMD EPYC, Intel Xeon)."]}